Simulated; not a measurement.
{"formula": "Sc2Rh3Al", "space_group": "P4/mmm", "property": "orbital make-up of the electronic states", "method": {"name": "r²SCAN, with Löwdin's projections of the states", "program": "our DFT code", "known_error": "In our tests on 61 crystals, our DFT code and VASP agreed within 0.05 eV on a centre and 1 point on a share nine times in ten, but another choice of orbitals often changes a share by 10 to 60% of itself, and typically moves a centre by 0.1 eV, or by 0.3 for an early metal's d and 0.7 for a metal's p."}, "notes": ["Our DFT code projects the states on free atoms' orbitals, made orthogonal by Löwdin's method, and our own script averages over energy, so counts and shares are approximate.", "A shell's centre is the mean energy of the middle 80% of its filled states, over all its element's atoms, and its marks are the means around their 10% and 90% points. Its count includes its share of the bonds, so a formally empty shell has one too.", "Energies are from the Fermi level, and states are counted down to −12 eV, or −17 for Sc 3d and Al 3p. A shell may have gaps between its marks, so its centre is a mean and needn't be a level. Weight in a distant band can pull a mark far out, and the centre too.", "Densities of states are of both spins, and are converged to about 5%, except beside narrow peaks and in dips. Those at the Fermi level are averaged over about 0.1 eV, so beside a steep edge they take in its tail.", "The rest of the states lies in shells that aren't named, such as most elements' outer s, or in no orbital, as between the atoms. Most metals' empty p shells aren't projected on, so their neighbours' counts and shares take in part of that weight.", "The d shell of Sc is wide enough to take in part of the neighbours' states, so its weight in the filled states and at the Fermi level can be too high."], "values": {"filled_shells": {"Sc 3d": {"electrons_per_atom": 1.8, "centre_eV": -2.84, "lower_mark_eV": -4.5, "upper_mark_eV": -0.8}, "Rh 4d": {"electrons_per_atom": 8.4, "centre_eV": -3.07, "lower_mark_eV": -4.5, "upper_mark_eV": -1.8}, "Al 3p": {"electrons_per_atom": 2.1, "centre_eV": -4.06, "lower_mark_eV": -6.9, "upper_mark_eV": -1.1}}, "states_at_the_fermi_level_per_eV_per_atom": 0.26, "mean_states_per_eV_per_atom_in_ranges_from_the_fermi_level": {"−1.5 to 0 eV": 0.32, "−0.3 to 0 eV": 0.19, "0 to 0.3 eV": 0.33, "0 to 1.5 eV": 0.63}, "shares_at_the_fermi_level_percent": {"Rh 4d": 49, "Sc 3d": 20, "Al 3p": 15, "the rest": 15}, "states_at_the_fermi_level_per_eV_per_atom_of_its_element": {"Sc 3d": 0.16, "Rh 4d": 0.25, "Al 3p": 0.24}}, "structure": {"cell": {"a": 3.139, "c": 9.381}, "sites": [["Sc", "2g", 0, 0, 0.1735], ["Rh", "1c", 0.5, 0.5, 0], ["Rh", "2h", 0.5, 0.5, 0.3474], ["Al", "1b", 0, 0, 0.5]], "relaxed_in": "r²SCAN", "starting_structure": "a calculated one from the Alexandria database"}, "ground_state": {"method": "r²SCAN", "program": "our DFT code", "energy_above_hull_meV_per_atom": 50, "magnetic_order": "none"}, "notes_on_the_results": {"notes": ["Within 1.5 eV of the Fermi level the density of states, per eV and atom and averaged over about 0.1 eV, is highest (0.83) at +1.30 eV. Within 1.5 eV of the Fermi level it is lowest (0.17) at −0.10 eV."]}, "run_times": {"this_property": ["Our DFT code, r²SCAN single point with density of states (6 atoms, 484 k-points, 3,087-point k-mesh for the density of states): 17 s on 4 vCPUs (AMD EPYC)."]}}